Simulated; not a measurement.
{"formula": "Fe3Br8", "space_group": "C2/m", "property": "magnetic ground state among collinear orders", "method": {"name": "r²SCAN+U+rVV10 (U = 2.5 eV on Fe)", "program": "dft", "known_error": "On oxides and halides with a U in our tests, it told rightly whether a magnet has a net moment or is an antiferromagnet in 158 of 184, missed measured ordered moments by 0.3 μB on average, and gave an order to 10 of 11 that really have none. Its competing phases and elements may have used any of our builds. Put on one zero, their energies agreed within 0.13 meV per atom in nine of ten, but about one magnetic run in fifty ended in another state."}, "notes": ["The moments are spins alone, and a site's is that within a sphere whose radius is about 0.4 of its atom's shortest bond.", "A label such as Fe1 counts that element's sites, in the structure's order.", "In our tests on five chlorides and bromides, the gap in r²SCAN with a U was up to 1.5 eV too narrow."], "caution": "Some of these results are doubtful; see the notes after them.", "values": {"magnetic_order": "antiferromagnetic", "kind_of_order_is_decided_in_this_method": true, "net_moment_μB_per_formula_unit": 0.0, "site_moments_μB": {"Fe1": [3.66, -3.66], "Fe2": [3.84, -3.84], "Br1": [0.08, -0.08], "Br2": [0.17, -0.17], "Br3": [0.14, -0.14]}, "list_of_orders": [{"order": "the ground state's order (spins opposed in none of the Fe1–Fe2 pairs at 3.35 Å, all at 4.44 Å and 1/3 of the Fe2–Fe2 pairs at 4.74 Å)", "energy_meV_per_magnetic_atom": -28}, {"order": "spins opposed in none of the Fe1–Fe2 pairs at 3.35 Å, all at 4.44 Å and 2/3 of the Fe2–Fe2 pairs at 4.74 Å", "energy_meV_per_magnetic_atom": -26}, {"order": "spins opposed in none of the Fe1–Fe2 pairs at 3.35 Å, all at 4.44 Å and all of the Fe2–Fe2 pairs at 4.74 Å", "energy_meV_per_magnetic_atom": -22}, {"order": "spins opposed in all of the Fe1–Fe2 pairs at 3.35 Å, all at 4.44 Å and 2/3 of the Fe2–Fe2 pairs at 4.74 Å", "energy_meV_per_magnetic_atom": -19.7}, {"order": "parallel spins", "energy_meV_per_magnetic_atom": 0}]}, "structure": {"cell": {"a": 13.246, "b": 7.871, "c": 6.277, "beta": 87.53}, "sites": [["Fe", "2a", 0, 0, 0], ["Fe", "4i", 0.1717, 0, 0.3767], ["Br", "4i", 0.1681, 0, 0.7558], ["Br", "4i", 0.3388, 0, 0.2649], ["Br", "8j", 0.0816, 0.2346, 0.2373]], "relaxed_in": "r²SCAN+U+rVV10 (U = 2.5 eV on Fe)", "starting_structure": "a calculated one from the Open Quantum Materials Database"}, "ground_state": {"method": "r²SCAN+U+rVV10", "program": "dft", "energy_above_hull_meV_per_atom": 45}, "notes_on_the_results": {"notes": ["By their coarse meshes of k-points, the list's energies can be several meV off.", "Spins are parallel out to 3.35 Å, and opposed in all of the Fe1–Fe2 pairs at 4.44 Å and in 1/3 of the Fe2–Fe2 pairs at 4.74 Å.", "This is the lowest state found from 19 collinear starts. The list's distances and energies, per Fe, are from rougher runs with fewer k-points, on the structure relaxed from parallel spins. With the two compared states relaxed and with the full k-points, this state lies 30 meV per Fe below parallel spins. The list leaves out further states, from −15.8 up.", "The electrons with a U may settle in several states, and this is the lowest that a search found in this cell."]}}